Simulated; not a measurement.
{"film": "amorphous In–Ga–Zn oxide (In:Ga:Zn = 3:1:1)", "defect": "an oxygen vacancy", "method": "Plane-wave PAW DFT in VASP 6.6.1, with the potentials In_d, Ga_d_GW, Zn, O and H, at 450 eV, in a periodic amorphous cell of about 72 metal atoms, made self-consistent at the one k-point (¼, ¼, ¼). Each run begins with a rough one in PBEsol, which in a charged cell gives a BRMIX warning, as it starts from neutral atoms. Every run is a single point at a structure that r²SCAN relaxed in our DFT code, in a cell that a learned potential had quenched. A defect's structure is a minimum from a search about one site. It needn't be the lowest there, nor its charge the stable one. The cell has one defect for about 100 O, and a uniform background cancels any charge. Its O are matched to the perfect film's by the least movement, which also names any vacant site, and a distance from the defect is from the nearest of that site and its H. r²SCAN and LAK are meta-GGAs, and HSE06 is a screened hybrid. A hyperfine coupling, as ESR or ENDOR sees it, is between the cell's one unpaired electron and a nucleus, with the atoms at rest, scalar relativity and no spin–orbit coupling. It has an isotropic (Fermi contact) part and a dipolar one, and its principal values include both. The core's polarisation is included for O, and left out for the metals. The nuclear g-factors are 5.586 for ¹H, −0.758 for ¹⁷O, 1.231 for ¹¹⁵In, 1.344 for ⁶⁹Ga and 0.350 for ⁶⁷Zn, from PySCF's table. An atom's spin is that within its own sphere, so the atoms' spins add up to less than one, and H's small sphere holds only about 37% of a neutral H atom's. The spread is the share of the atoms over which the spin lies, by the participation ratio of their spins' sizes. The pattern's standard deviation is that in field of all the ESR lines together, resolved splittings included, from the couplings of all the cell's In, Ga and H, taken as those isotopes, over all directions, at a g of 2 and in a much greater field. It isn't one line's width, and where one nucleus gives most of it, ESR may see separate lines. In, Ga and Zn count as bonded to O within 2.65, 2.35 and 2.5 Å, and to H within 2.45, 2.2 and 2.25, and H to O within 1.3.", "film's_making": "The film is modelled by 8 cubic, periodic and stoichiometric cells of 168 atoms, with no surface and no hydrogen of their own. A learned potential cooled each from a melt, at 10 K/ps from 1,900 to 700 K, at no pressure. r²SCAN relaxed the cells to zero pressure, though a cube keeps a shear stress of about 1 GPa, and aged them: it put a vacancy (neutral, and +2) or a proton at each O, or a hydride beside each metal atom, relaxed, undid that and relaxed again, and kept any form that was over 0.04 eV lower with no O–O or metal–metal bond. A wider search can still find lower ones. A sputtered or ALD film isn't made so, and its structure may differ.", "known_errors": "Such a form is almost never the stable one, and many sites have none. Of about 2,100, 99% lay over the mean of the two neighbouring charges in HSE06, and a neutral H atom by 1.7 to 3.2 eV. In eight small radicals in r²SCAN, each element's largest principal values were on average within 3% of those of PySCF with all electrons. In another, whose spin lies in a p orbital of O, r²SCAN's isotropic part there was 50% too large, and HSE06's 4%. At a Zn with spin in its d shell, the core's term that is left out can exceed the isotropic coupling. In six defects' cells in r²SCAN, four k-points moved the largest isotropic coupling by at most 3%, though in three the gap closed, so a larger cell, which wasn't tried, might not hold the electron so. LAK's and HSE06's values are at r²SCAN's structure, and would differ at their own. No second code has repeated a film.", "lab_check": "Against the largest principal values at ten nuclei, of interstitial Zn in ZnSe, H in CaF₂, muonium in MgO and the radicals ZnH, GaO and InO, HSE06's median miss was 5%, with eight within 30%, which passes our bars of 15% and three quarters. r²SCAN's was 5%, and LAK's 6%. But the only Ga and In among them, in GaO and InO, were 46 and 68% too small in HSE06, 30 and 44% in r²SCAN, and 10 and 12% in LAK. We found no measured coupling of a vacancy, or in a film.", "series": "Hyperfine couplings: oxygen vacancies in amorphous In–Ga–Zn oxide (In:Ga:Zn = 3:1:1)", "cell": {"name": "cell 1, site 112", "atoms_with_no_defect": "In42 Ga14 Zn14 O98", "side_Å": 13.01, "film's_density_g/cm³": 6.27}, "charge": "+1", "metals_about_the_vacant_site_in_the_perfect_film": "In2Ga", "atoms_within_4_Å_of_the_defect_or_described_below,_by_their_numbers_in_this_cell,_xyz_in_Å": "the vacant site: 0.00 0.00 0.00; Ga 52: -0.12 0.62 -1.77; O 129: -1.79 0.03 -1.19; In 41: 1.57 0.90 1.31; In 12: -2.32 -1.06 0.49; O 108: 0.25 0.06 2.70; O 87: 2.64 1.14 -0.47; O 147: 2.40 -1.09 1.33; O 151: 1.74 -2.11 -1.13; O 131: -0.06 2.46 -1.85; O 150: -0.49 -2.71 1.52; O 99: -2.58 0.21 2.05; O 101: 0.03 -0.26 -3.43; In 37: 1.52 -3.03 0.76; O 81: 1.27 3.05 1.19; O 71: -1.73 3.19 0.69; In 22: 3.52 -1.01 -0.59; In 9: 1.47 -1.86 -3.14; In 39: 0.29 -1.97 3.46; O 82: -0.30 -2.98 -2.64; Ga 44: -1.28 3.64 -1.03; In 24: -3.77 0.60 -1.88", "about_this_form": ["In r²SCAN this form's highest filled level lies over the conduction edge or within 0.6 eV of it, so in a larger cell the band may take its electrons."], "electrons": "one more than O²⁻, OH⁻, H⁻ and H₂ need", "spin's_spread": {"r²SCAN": 0.056, "LAK": 0.051, "HSE06": 0.043}, "atom_with_the_most_spin_in_its_sphere": {"r²SCAN": "Ga 52", "LAK": "Ga 52", "HSE06": "Ga 52"}, "nuclei,_which_are_any_H_and_the_atoms_with_the_most_spin_or_contact_density": [{"nucleus": "⁶⁹Ga of atom 52", "neighbours": "O at 1.85, 1.87 and 1.88 Å; nearest metal In at 3.25 Å", "from_the_defect_Å": 1.88, "in_the_perfect_film": "O at 1.83, 1.84, 1.88 and 1.89 Å; nearest metal In at 3.08 Å", "moved_from_there_Å": 0.25, "spin_in_s,_p_and_d": {"r²SCAN": "0.114 0.077 0.003", "LAK": "0.124 0.081 0.002", "HSE06": "0.125 0.080 0.006"}, "isotropic_coupling_MHz": {"r²SCAN": 2261, "LAK": 2482, "HSE06": 2451}, "principal_values_MHz": {"r²SCAN": [2211, 2213, 2358], "LAK": [2425, 2427, 2595], "HSE06": [2398, 2399, 2555]}}, {"nucleus": "¹⁷O of atom 129", "neighbours_(and_how_many_O_each_metal_has)": "Ga at 1.87 Å (3 O), In at 2.07 Å (4 O), In at 2.17 Å (5 O)", "from_the_defect_Å": 2.15, "in_the_perfect_film": "Ga at 1.89 Å (4 O), In at 2.10 Å (5 O), In at 2.18 Å (5 O), In at 2.44 Å (7 O)", "moved_from_there_Å": 0.51, "spin_in_s,_p_and_d": {"r²SCAN": "0.012 0.027 0.000", "LAK": "0.012 0.037 0.000", "HSE06": "0.013 0.025 0.000"}, "isotropic_coupling_MHz": {"r²SCAN": -112, "LAK": -112, "HSE06": -125}, "principal_values_MHz": {"r²SCAN": [-106, -106, -123], "LAK": [-105, -105, -125], "HSE06": [-119, -119, -137]}}, {"nucleus": "¹⁷O of atom 87", "neighbours_(and_how_many_O_each_metal_has)": "Zn at 2.02 Å (4 O), In at 2.10 Å (5 O), In at 2.32 Å (6 O), In at 2.57 Å (7 O)", "from_the_defect_Å": 2.91, "in_the_perfect_film": "Zn at 1.97 Å (4 O), In at 2.14 Å (6 O), In at 2.31 Å (6 O), In at 2.51 Å (6 O)", "moved_from_there_Å": 0.19, "spin_in_s,_p_and_d": {"r²SCAN": "0.006 0.032 0.000", "LAK": "0.007 0.039 0.000", "HSE06": "0.007 0.031 0.000"}, "isotropic_coupling_MHz": {"r²SCAN": -54.2, "LAK": -59.1, "HSE06": -60.3}, "principal_values_MHz": {"r²SCAN": [-47.2, -48.2, -67.3], "LAK": [-51.9, -52.2, -73.0], "HSE06": [-52.6, -54.1, -74.0]}}, {"nucleus": "¹¹⁵In of atom 24", "neighbours": "O at 2.02, 2.11, 2.13, 2.17 and 2.45 Å; nearest metal In at 3.24 Å", "from_the_defect_Å": 4.25, "in_the_perfect_film": "O at 2.02, 2.04, 2.10, 2.14 and 2.55 Å; nearest metal In at 3.24 Å", "moved_from_there_Å": 0.21, "spin_in_s,_p_and_d": {"r²SCAN": "0.013 0.004 0.001", "LAK": "0.012 0.005 0.001", "HSE06": "0.013 0.005 0.001"}, "isotropic_coupling_MHz": {"r²SCAN": 398, "LAK": 338, "HSE06": 375}, "principal_values_MHz": {"r²SCAN": [392, 392, 409], "LAK": [331, 332, 350], "HSE06": [368, 369, 387]}}, {"nucleus": "¹¹⁵In of atom 41", "neighbours": "O at 2.09, 2.10, 2.16, 2.17 and 2.17 Å; nearest metal In at 3.22 Å", "from_the_defect_Å": 2.23, "in_the_perfect_film": "O at 2.11, 2.14, 2.16, 2.19, 2.20 and 2.24 Å; nearest metal In at 3.25 Å", "moved_from_there_Å": 0.14, "spin_in_s,_p_and_d": {"r²SCAN": "0.007 0.004 0.003", "LAK": "0.006 0.003 0.004", "HSE06": "0.009 0.006 0.004"}, "isotropic_coupling_MHz": {"r²SCAN": 213, "LAK": 160, "HSE06": 251}, "principal_values_MHz": {"r²SCAN": [204, 206, 228], "LAK": [151, 153, 178], "HSE06": [241, 242, 270]}}, {"nucleus": "¹¹⁵In of atom 12", "neighbours": "O at 2.03, 2.03, 2.07 and 2.29 Å; nearest metal Ga at 3.23 Å", "from_the_defect_Å": 2.6, "in_the_perfect_film": "O at 2.06, 2.13, 2.13, 2.18 and 2.38 Å; nearest metal Ga at 3.08 Å", "moved_from_there_Å": 0.54, "spin_in_s,_p_and_d": {"r²SCAN": "0.007 0.001 0.000", "LAK": "0.006 0.000 0.000", "HSE06": "0.008 0.001 0.000"}, "isotropic_coupling_MHz": {"r²SCAN": 235, "LAK": 183, "HSE06": 226}, "principal_values_MHz": {"r²SCAN": [233, 234, 238], "LAK": [182, 182, 185], "HSE06": [224, 224, 229]}}], "ESR_pattern's_standard_deviation_mT": {"whole": {"r²SCAN": 108.2, "LAK": 110.1, "HSE06": 113.2}, "without_the_nucleus_that_adds_most": {"r²SCAN": 59.5, "LAK": 47.7, "HSE06": 56.8}}, "run_times": ["r²SCAN single point with spin, and hyperfine couplings, in VASP (167 atoms): 2,067 s on 16 vCPUs (AMD EPYC).", "LAK single point with spin, and hyperfine couplings, in VASP (167 atoms): 2,955 s on 16 vCPUs (Intel Xeon).", "HSE06 single point with spin, and hyperfine couplings, in VASP (167 atoms): 3,848 s on 32 vCPUs (Intel Xeon)."]}